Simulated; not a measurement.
{"formula": "RbMgAlCl6", "space_group": "P-31c", "property": "spin–orbit splittings at the band edges", "method": {"name": "r²SCAN with spin–orbit coupling", "program": "dft", "known_error": "In our tests on 11 semiconductors with no atom heavier than tellurium, r²SCAN's split-off energies were typically 5% under the measured ones (in Carrier and Wei, arXiv:cond-mat/0403409), while its gaps are usually too narrow, and its spin splittings have had only one test against measurement (Sakano et al., arXiv:1205.3005)."}, "notes": ["The bands, and so the gap, were made self-consistent with spin–orbit coupling, with no atom moved.", "The crystal has an inversion, which with time reversal keeps every level twofold, so no band's spins are split.", "The remaining notes are on the crystal's structure and ground state.", "The gap of a halide in r²SCAN+rVV10 is typically 25 to 35% too narrow, by our tests."], "values": {"r²SCAN_gap_without_the_coupling_eV": 5.9, "r²SCAN_gap_with_the_coupling_eV": 5.89, "valence_top_at": "M", "conduction_bottom_at": "Γ", "valence_spin_splitting_meV": 0, "valence_spin_splitting_coefficient_α_eV_Å": 0, "conduction_spin_splitting_meV": 0, "conduction_spin_splitting_coefficient_α_eV_Å": 0}, "structure": {"cell": {"a": 6.262, "c": 14.526}, "sites": [["Rb", "2b", 0, 0, 0], ["Mg", "2c", "1/3", "2/3", 0.25], ["Al", "2d", "2/3", "1/3", 0.25], ["Cl", "12i", 0.0187, 0.3758, 0.6567]], "relaxed_in": "r²SCAN+rVV10", "starting_structure": "a calculated one from the Alexandria database"}, "ground_state": {"method": "r²SCAN+rVV10", "program": "dft", "energy_above_hull_meV_per_atom": 53, "magnetic_order": "none"}, "notes_on_the_results": {"notes": ["Without the coupling, neither edge is a threefold level that lies clear of the other bands, so no split-off energy is given."]}, "run_times": {"this_property": ["r²SCAN single point, 2 runs (18 atoms): 17 s (32 k-points) and 21 s (108 k-points) on 4 vCPUs (Intel Xeon).", "r²SCAN single point with band energies, 2 runs (18 atoms, 32 k-points): 10 s (bands at 38 k-points) and 11 s (bands at 21 k-points) on 16 vCPUs (Intel Xeon).", "r²SCAN+SOC single point with band energies (18 atoms, 32 k-points, with a search for the band edges over many further k-points): 23 s on 16 vCPUs (Intel Xeon).", "Together these used 14 vCPU-minutes."]}}